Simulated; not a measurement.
{"formula": "Sr2InNbO6", "space_group": "P2_1/c", "property": "elastic stiffness", "method": {"name": "r²SCAN, from the stresses under strains of about 1% with the atoms relaxed, at 0 K", "program": "dft", "known_error": "In our tests of r²SCAN on semiconductors and insulators without moments, the bulk modulus was typically 6% from the measured one (167 crystals), and the shear modulus 4%, mostly too high (57)."}, "notes": ["The constants are the independent ones, in Voigt's notation, with x along a and y in the plane of a and b.", "The first three moduli are a polycrystal's, as Hill's means of Reuss's and Voigt's bounds, and they give the sound speeds and the Debye temperature. The hydrostatic bulk modulus is a single crystal's, in the limit of zero pressure. The minimum conductivity is Cahill's estimate of what vibrations alone would carry in the same solid fully disordered, at high temperature, and isn't the crystal's.", "An elastically stable crystal can still have unstable vibrations.", "The remaining notes are on the crystal's structure and ground state.", "In a wide-gap oxide of Ti, V, Nb, Ta, Mo or W, the gap in r²SCAN is typically 0 to 15% below the measured edge of absorption, by our tests."], "caution": "The crystal's structure or ground state is in some doubt; see the notes after the results.", "values": {"bulk_modulus_GPa": 159, "shear_modulus_GPa": 78.4, "young_modulus_GPa": 202, "poisson_ratio": 0.29, "elastically_stable": true, "elastic_constants_GPa": {"C11": 256, "C12": 115, "C13": 112, "C22": 252, "C23": 100, "C33": 265, "C44": 86.5, "C55": 80.7, "C66": 77.5, "C15": 0.8, "C25": -3.1, "C35": 3.8, "C46": -2.1}, "density_g_per_cm3": 5.92, "hydrostatic_bulk_modulus_GPa": 159, "bulk_modulus_bounds_GPa": [159, 159], "shear_modulus_bounds_GPa": [78.1, 78.7], "universal_anisotropy_index": 0.03, "bulk_over_shear_modulus": 2.02, "young_moduli_along_x_y_z_GPa": [184, 189, 203], "linear_compressibilities_along_x_y_z_per_TPa": [1.99, 2.23, 2.09], "longitudinal_sound_speed_km_per_s": 6.67, "transverse_sound_speed_km_per_s": 3.64, "mean_sound_speed_km_per_s": 4.06, "debye_temperature_K": 508, "minimum_lattice_thermal_conductivity_W_per_m_K": 1.4}, "structure": {"cell": {"a": 5.734, "b": 5.769, "c": 9.947, "beta": 125.29}, "sites": [["Sr", "4e", 0.2435, 0.0303, 0.7496], ["In", "2a", 0, 0, 0], ["Nb", "2d", 0.5, 0, 0.5], ["O", "4e", 0.1909, 0.206, 0.4646], ["O", "4e", 0.2579, 0.7257, 0.4623], ["O", "4e", 0.33, 0.0162, 0.2605]], "relaxed_in": "r²SCAN", "starting_structure": "a measured one from the Crystallography Open Database"}, "ground_state": {"method": "r²SCAN", "program": "dft", "energy_above_hull_meV_per_atom": 0, "magnetic_order": "none"}, "notes_on_the_results": {"notes": ["The remaining notes are on the crystal's structure and ground state.", "Learned potentials relaxed some other structures of this formula and put them higher, and DFT didn't calculate them, so one may still be lower."]}, "run_times": {"this_property": ["r²SCAN relaxation in a fixed cell for the elastic constants, 9 runs (20 atoms, 72 k-points): from 9 s (1 step) to 21 s (5 steps) on 16 vCPUs (AMD EPYC), summing to 2.5 min."]}}